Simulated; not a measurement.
{"material": "I4/mmm TiAl₃(112) on P4/mmm TiAl(101)", "family": "joints between two conductors", "design": {"substrate": "TiAl", "film": "TiAl3", "fit": 1}, "method": "One abrupt interface between two stoichiometric slabs in vacuum, at 0 K, with the film strained to the substrate. Indices are on the axes of each space group's standard setting. Each crystal was relaxed beforehand in r²SCAN+rVV10 in VASP. The learned potential PET-MAD ranked its faces and endings, and with D3 chose the arrangement, and but for magnetic metals and some other magnets set the film's thinning and inner displacements and each slab's far face, which DFT holds as they are. r²SCAN+rVV10 in our DFT code (PAW, 480 eV, dipole correction) relaxed up to 6 Å on each side of the interface, and the same atoms of each slab alone, for up to three pairs of endings. The values are those of the pair with the highest work of separation less the cost of its two cuts, which is the potential's less what the bare slabs gain in DFT.", "check_against_measurements": {"summary": "The works were compared with published values for 30 pairs. The 6 pairs of solid elements, whose values rest on estimated surface energies, were 0.27 J/m² off (root mean square), but the 24 of a metal on a carbide, nitride or boride, mostly measured as liquid drops and then raised by 28% (the median by which the solid metals' calculated surface energies exceed their liquids' measured surface tensions), were 1.3 J/m² too high on average, and their differences hardly beat predicting none (1.15 against 1.26 J/m²). The work functions of 41 faces, nearly all of elements, were 0.31 eV off, and 0.11 eV too low on average. Works between other compounds, and the distance, are unchecked. About a fifth of the library was added after this comparison: most of its magnets, ordered alloys and semimetals, every crystal of over 24 atoms, and those with Pr, Nd or a noble gas.", "properties": {"work of separation": {"bar": "missed, with an error in a change of 1.18 J/m², against a bar of 0.45 and 1.44 for predicting no change", "least_change_taken_as_resolved": "1.45 J/m²"}, "contact potential": {"bar": "missed, with an error in a change of 0.41 eV, against a bar of 0.30 and 0.82 for predicting no change", "least_change_taken_as_resolved": "0.45 eV"}}}, "warnings": ["Nothing tests how far the two crystals would react in time, or whether this interface could be grown. Other faces, endings or oxygen contents can give very different values."], "substrate": {"formula": "TiAl", "space_group": "P4/mmm", "lattice_lengths_A": [2.806, 2.806, 4.061], "face": "(101)", "cells_in_the_ending": 1, "outer_planes_before_relaxing": "TiAl, TiAl at 2.3 Å", "on_the_relaxed_bare_face": "each element's outermost atom lies at a depth of 0.0 Å for Al and 0.1 Å for Ti", "bare_work_function_eV": 4.4}, "film": {"formula": "TiAl3", "space_group": "I4/mmm", "lattice_lengths_A": [3.816, 3.816, 8.548], "face": "(112)", "cells_in_the_ending": 1, "outer_planes_before_relaxing": "TiAl₃, TiAl₃ at 2.3 Å", "on_the_relaxed_bare_face": "each element's outermost atom lies at a depth of 0.0 Å for Al and 0.1 Å for Ti", "note": "The lattice lengths are the unstrained crystal's, and the bare levels the strained film's.", "bare_work_function_eV": 4.23}, "fit": "1 cell of TiAl₃(112) on 2 of TiAl(101), with [11-1] along [10-1], in 27.7 Å² and 44 atoms; the film is strained by +4.0% and −2.3% in the plane and +0.2% along its normal", "values": {"work_of_separation_J_per_m2": 3.77, "shortest_distance_across_A": 2.72, "contact_potential_eV": -0.18}, "standard_errors": {}, "definitions": {"work_of_separation_J_per_m2": "The energy to part the interface into two relaxed slabs, with the film still strained.", "shortest_distance_across_A": "The shortest distance between an atom of the substrate and one of the film.", "contact_potential_eV": "The film's work function less the substrate's, on the bare faces that join."}, "search": ["the learned potential PET-MAD, with D3's dispersion, relaxed 32 placings, and has a work of separation of 4.04 J/m² for this one", "TiAl ends, before relaxing and in one cell of its face, in TiAl, TiAl at 2.3 Å", "TiAl₃ ends, before relaxing and in one cell of its face, in TiAl₃, TiAl₃ at 2.3 Å", "TiAl's (101) is (111) on the fcc-like axes that are often used for it"], "other_endings": [], "bonding": "shortest distance across 2.72 Å (Al–Ti, the film's atom first); contacts within 1.17 times their covalent radii and 0.7 Å of both atoms' shortest: Al–Ti 18.0 per nm² at 2.72–2.86 Å, Al–Al 7.2 per nm² at 2.79 Å, Ti–Al 7.2 per nm² at 2.81 Å, Ti–Ti 3.6 per nm² at 2.82 Å", "structure": {"cell_A": [[0.0, 4.936, 0.0], [-5.612, 0.0, 0.0], [0.0, 0.0, 36.0]], "symbols": "Ti Al Ti Al Ti Al Ti Al Ti Al Ti Al Ti Al Ti Al Ti Al Ti Al Ti Al Al Al Ti Al Al Al Ti Al Al Al Ti Al Al Al Ti Al Al Al Ti Al Al Al", "substrate_atoms": 20, "positions_from_the_learned_potential_A": [[-2.81, 3.51, 6.63], [-1.4, 1.05, 6.51], [-2.81, 0.16, 8.91], [-1.4, 2.63, 8.89], [-2.81, 1.75, 11.2], [-1.4, 4.21, 11.2], [-2.81, 3.32, 13.52], [-1.4, 0.86, 13.5], [-2.81, 0.04, 15.8], [-1.4, 2.45, 15.78], [-0.0, 3.51, 6.63], [-4.21, 1.05, 6.51], [-0.0, 0.16, 8.91], [-4.21, 2.63, 8.89], [0.0, 1.75, 11.2], [-4.21, 4.21, 11.2], [-0.0, 3.33, 13.47], [-4.21, 0.86, 13.5], [-0.0, 4.85, 15.8], [-4.22, 2.45, 15.78], [-2.81, 3.78, 29.4], [-0.0, 3.94, 29.49], [-4.17, 1.37, 29.43], [-1.45, 1.37, 29.43], [-0.0, 2.36, 27.17], [-2.81, 2.35, 27.13], [-1.4, 4.82, 27.17], [-4.22, 4.82, 27.16], [-2.81, 0.92, 24.88], [-0.01, 0.92, 24.88], [-4.21, 3.39, 24.88], [-1.41, 3.39, 24.88], [-0.01, 4.45, 22.59], [-2.82, 4.45, 22.59], [-1.4, 1.98, 22.59], [-4.22, 1.98, 22.6], [-2.81, 3.01, 20.31], [-0.0, 3.01, 20.33], [-4.21, 0.54, 20.33], [-1.41, 0.54, 20.33], [-0.0, 1.56, 18.06], [-2.81, 1.52, 18.06], [-1.41, 4.01, 18.07], [-4.21, 4.01, 18.07]], "relaxed_positions_A": [[-2.81, 3.51, 6.63], [-1.4, 1.05, 6.51], [-2.81, 0.16, 8.91], [-1.4, 2.63, 8.89], [-2.81, 1.75, 11.2], [-1.4, 4.21, 11.2], [-2.81, 3.29, 13.55], [-1.4, 0.85, 13.52], [-2.81, 0.07, 15.82], [-1.4, 2.45, 15.81], [-0.0, 3.51, 6.63], [-4.21, 1.05, 6.51], [-0.0, 0.16, 8.91], [-4.21, 2.63, 8.89], [0.0, 1.75, 11.2], [-4.21, 4.21, 11.2], [-0.0, 3.33, 13.47], [-4.21, 0.85, 13.52], [-0.0, 4.82, 15.83], [-4.22, 2.45, 15.81], [-2.81, 3.76, 29.48], [0.0, 3.92, 29.57], [-4.17, 1.35, 29.5], [-1.44, 1.35, 29.51], [0.0, 2.34, 27.25], [-2.81, 2.33, 27.2], [-1.4, 4.8, 27.24], [-4.21, 4.8, 27.24], [-2.81, 0.9, 24.96], [-0.0, 0.9, 24.96], [-4.2, 3.37, 24.96], [-1.41, 3.36, 24.96], [-0.0, 4.43, 22.67], [-2.81, 4.43, 22.67], [-1.4, 1.96, 22.67], [-4.21, 1.96, 22.67], [-2.81, 3.0, 20.37], [-0.0, 2.99, 20.39], [-4.2, 0.53, 20.4], [-1.41, 0.53, 20.4], [-0.0, 1.58, 18.09], [-2.81, 1.53, 18.11], [-1.41, 4.03, 18.11], [-4.2, 4.03, 18.11]], "largest_force_eV_per_A": 0.016}, "run_times": ["structure search with the learned potential PET-MAD and D3 (44 atoms): 95 s on 16 vCPUs (AMD EPYC).", "r²SCAN+rVV10 relaxation of a slab in our DFT code, 3 runs (20 to 44 atoms): 22 to 52 s each on 16 vCPUs (AMD EPYC, Intel Xeon).", "r²SCAN+rVV10 single point of a slab in our DFT code, 3 runs (20 to 44 atoms): 13 to 32 s each on 16 vCPUs (AMD EPYC)."]}